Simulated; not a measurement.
{"material": "amorphous Al₀.₅Si₀.₅O₁.₂₇N₀.₃₂ on monolayer MoSe₂", "family": "amorphous insulators on monolayer channels", "design": {"channel": "MoSe2", "host": "Si", "guest": "Al", "share": 0.5, "nitrogen": 0.2}, "what": "one periodic stack of amorphous Al₀.₅Si₀.₅O₁.₂₇N₀.₃₂ and monolayer MoSe₂, with two interfaces", "formula": "Al28Mo12H8N18O75Se24Si28", "method": "A stack is periodic, with one perfect trigonal prismatic sheet of 12 formula units between the two faces of a film of the insulator. The film was melted and quenched alone by the learned potential PET-MAD, with every mass set to 25 u, and four hydrogens on each face, which extra anions balance (two H₂O in an oxide). Restraints kept it within 21 Å, the anions apart, and each hydrogen on an anion near its face. That potential, with D3's dispersion, laid the sheet on the film and set the stack's height. Then r²SCAN+rVV10 relaxed its atoms for up to about eight steps at Γ, and r²SCAN at one other k-point lined up the sheet and the film's middle by the potentials at their atoms. The insulator's edges are medians over 6 cells of the glass alone, which PET-MAD quenched and r²SCAN relaxed. They are from PBE0 with 1/ε∞ of exact exchange, in one snapshot of PET-MAD's zero-point and 300 K vibrations. The sheet is cut from the 2H crystal, as r²SCAN+rVV10 relaxes that. Its edges are the free sheet's in HSE06, each moved as spin–orbit coupling moves r²SCAN's. The code is our DFT code, but for the crystal, the spin–orbit shifts and the glass's ε∞, which are VASP's.", "check_against_measurements": {"summary": "This method failed its check, against 20 barriers for holes by photoemission on MoS₂ and WS₂ of one or more layers. A change of insulator was 1.31 eV off (root mean square), where 0.5 was allowed and predicting no change gives 1.28. The values were 1.0 eV off, and the worst, one each of TiO₂ and ZnO, 2.5 eV. Three changes of channel on silica were 0.95 eV off, against 0.57. Six conduction edges by internal photoemission were from 0.4 eV too low to 1.4 eV too high. These figures are from before hydrogen was tethered to the anions in the melt. The channel's gap, which the barrier for electrons subtracts, is unchecked, as are the density, the permittivity and the bonds.", "properties": {}}, "caveats": ["The barriers rest on the dipoles of the film's faces, which the potential and the assumed amount of hydrogen set, and the standard errors leave that out. The potential feels no long-range field, and nothing keeps a film unpolarised. So a stack's barriers are for the film's middle, between faces whose own can differ by 2 eV. An insulator that is grown on a sheet may meet it quite differently, and its screening of the sheet's gap isn't included.", "A stack has a gap if r²SCAN gives it over 0.3 eV at its one k-point. The others are averaged in, and the mean is unsound if they are the majority.", "By our own rule, a cell is partly crystallised if its cations' strongest Bragg peak is over half a perfect crystal's. Glassy ones have 0.15 to 0.4 of it, and some lie between.", "The hybrid's gaps of these glasses can miss those of real films by about 2 eV either way. Silica's is 9.9 eV against a measured 8.9 (Afanas'ev and Stesmans, 2000).", "The quick quench leaves defects in some films, such as molecules of water, or silicon with under four anions."], "this_stack": {"electron_barrier_ev": 2.58, "hole_barrier_ev": 2.514, "r2scan_gap_at_one_k_point_ev": 0.065}, "mean_of_all_stacks": {"electron_barrier_ev": 1.979, "hole_barrier_ev": 3.114, "percent_with_a_gap": 93.75}, "partly_crystallised": false, "strongest_bragg_peak_of_the_cations": 0.244, "closest_pair_across_without_hydrogen": {"atoms": "Se–O", "angstrom": 2.99}, "hydrogens_on_no_anion": 0, "oxygens_with_two_or_more_hydrogens": 0, "silicons_with_under_four_anions": 1, "quench_ps": 14.7, "structure_from_learned_potential": {"lattice_angstrom": [[11.46, 0.0, 0.0], [-5.73, 9.924, 0.0], [0.0, 0.0, 26.306]], "sites_fractional": [["Mo", 0.1882, 0.6661, 0.0598], ["Se", 0.8526, 0.3299, 0.9981], ["Se", 0.8537, 0.3342, 0.1232], ["Mo", 0.3545, 0.9993, 0.0599], ["Se", 0.021, 0.6642, 0.996], ["Se", 0.0206, 0.6675, 0.1213], ["Mo", 0.1876, 0.1661, 0.0606], ["Se", 0.8536, 0.8336, 0.9961], ["Se", 0.8557, 0.8307, 0.121], ["Mo", 0.3551, 0.4989, 0.0599], ["Se", 0.0196, 0.1652, 0.9988], ["Se", 0.0201, 0.1646, 0.1241], ["Mo", 0.5206, 0.8323, 0.0599], ["Se", 0.1864, 0.4974, 0.998], ["Se", 0.1896, 0.4999, 0.1227], ["Mo", 0.5201, 0.3321, 0.0597], ["Se", 0.1892, 0.0015, 0.9968], ["Se", 0.1866, 0.9982, 0.1222], ["Mo", 0.687, 0.6653, 0.0588], ["Se", 0.3531, 0.3319, 0.9969], ["Se", 0.3548, 0.3329, 0.1232], ["Mo", 0.8533, 0.9984, 0.0605], ["Se", 0.5195, 0.6654, 0.9963], ["Se", 0.5219, 0.6659, 0.1225], ["Mo", 0.6863, 0.1655, 0.061], ["Se", 0.3545, 0.8324, 0.9968], ["Se", 0.354, 0.8328, 0.1226], ["Mo", 0.8535, 0.4987, 0.0593], ["Se", 0.5213, 0.1657, 0.9972], ["Se", 0.5191, 0.166, 0.1232], ["Mo", 0.0216, 0.8329, 0.0583], ["Se", 0.6865, 0.4978, 0.996], ["Se", 0.6872, 0.4997, 0.1221], ["Mo", 0.0201, 0.3318, 0.0611], ["Se", 0.6875, 0.9999, 0.9974], ["Se", 0.6864, 0.9983, 0.1232], ["O", 0.5547, 0.3156, 0.4915], ["O", 0.9789, 0.2067, 0.5469], ["O", 0.8769, 0.0007, 0.6884], ["O", 0.2241, 0.4822, 0.8783], ["O", 0.3515, 0.5639, 0.2613], ["Al", 0.3133, 0.6087, 0.5911], ["O", 0.2704, 0.2391, 0.8399], ["Al", 0.383, 0.4088, 0.8208], ["O", 0.2867, 0.8024, 0.7479], ["O", 0.9865, 0.6915, 0.747], ["Si", 0.638, 0.8712, 0.3609], ["Si", 1.0, 0.0724, 0.5448], ["Si", 0.2217, 0.085, 0.6132], ["O", 0.8192, 0.5441, 0.6522], ["O", 0.5683, 0.553, 0.5181], ["O", 0.164, 0.1984, 0.415], ["Al", 0.9405, 0.3838, 0.265], ["O", 0.9931, 0.5202, 0.4721], ["Al", 0.7849, 0.3802, 0.6146], ["O", 0.1418, 0.6134, 0.8182], ["O", 0.7077, 0.5674, 0.7489], ["O", 0.5013, 0.8719, 0.3484], ["O", 0.3609, 0.5915, 0.5327], ["O", 0.7266, 0.0738, 0.52], ["O", 0.9545, 0.8329, 0.6575], ["O", 0.054, 0.2171, 0.8871], ["O", 0.754, 0.9415, 0.3141], ["O", 0.0936, 0.6873, 0.6674], ["O", 0.1156, 0.9419, 0.4138], ["Si", 0.8487, 0.8756, 0.6399], ["O", 0.0633, 0.5281, 0.2235], ["Al", 0.5527, 0.8617, 0.8102], ["Si", 0.3119, 0.9282, 0.2661], ["O", 0.6719, 0.8589, 0.8507], ["O", 0.4962, 0.0596, 0.4487], ["O", 0.8288, 0.3897, 0.3931], ["Al", 0.7426, 0.24, 0.7058], ["N", 0.6149, 0.9362, 0.6625], ["N", 0.6959, 0.5138, 0.3542], ["Al", 0.4485, 0.5637, 0.3186], ["Al", 0.0823, 0.1282, 0.8365], ["O", 0.8832, 0.3475, 0.6638], ["Si", 0.1626, 0.0942, 0.2684], ["N", 0.848, 0.3562, 0.5529], ["Si", 0.7185, 0.6706, 0.3638], ["N", 0.0981, 0.3958, 0.29], ["O", 0.1143, 0.5124, 0.722], ["O", 0.222, 0.9998, 0.2476], ["O", 0.9721, 0.6476, 0.3707], ["N", 0.7838, 0.2295, 0.2459], ["N", 0.0019, 0.3537, 0.8118], ["Si", 0.5378, 0.0352, 0.6477], ["Si", 0.5321, 0.2922, 0.6284], ["O", 0.2731, 0.7464, 0.5889], ["Si", 0.2795, 0.2667, 0.3713], ["O", 0.5466, 0.3978, 0.6754], ["N", 0.4338, 0.285, 0.387], ["Al", 0.107, 0.6389, 0.6074], ["Al", 0.3013, 0.1749, 0.7811], ["Al", 0.8201, 0.8989, 0.4479], ["Si", 0.3803, 0.8967, 0.4654], ["O", 0.2868, 0.9072, 0.3261], ["N", 0.4606, 0.4191, 0.2935], ["O", 0.4079, 0.7202, 0.8307], ["O", 0.3815, 0.1943, 0.6116], ["Al", 0.0583, 0.1193, 0.7058], ["Al", 0.9901, 0.7875, 0.3999], ["Si", 0.3143, 0.9005, 0.573], ["Si", 0.9824, 0.4866, 0.8357], ["Si", 0.7356, 0.0084, 0.7107], ["O", 0.2834, 0.118, 0.4759], ["O", 0.9961, 0.9962, 0.27], ["O", 0.4933, 0.857, 0.4823], ["Si", 0.5407, 0.3663, 0.3354], ["N", 0.7195, 0.9622, 0.4132], ["Si", 0.863, 0.2326, 0.5233], ["Al", 0.5999, 0.3986, 0.7412], ["Si", 0.6266, 0.4533, 0.5224], ["N", 0.8708, 0.9603, 0.5847], ["O", 0.88, 0.5394, 0.8288], ["Al", 0.9464, 0.6904, 0.6817], ["Si", 0.9456, 0.4008, 0.4302], ["O", 0.439, 0.339, 0.7702], ["N", 0.2881, 0.4187, 0.3517], ["Si", 0.8435, 0.5052, 0.3526], ["Al", 0.2202, 0.6107, 0.2635], ["O", 0.1419, 0.5016, 0.6141], ["O", 0.2122, 0.1553, 0.3247], ["N", 0.9884, 0.0138, 0.4841], ["Al", 0.7219, 0.9264, 0.5481], ["O", 0.2949, 0.9007, 0.5134], ["O", 0.509, 0.5203, 0.8584], ["O", 0.2152, 0.9416, 0.6016], ["O", 0.0774, 0.2847, 0.7027], ["O", 0.5918, 0.2708, 0.3105], ["Al", 0.8447, 0.6414, 0.7884], ["O", 0.678, 0.3042, 0.7479], ["Al", 0.0553, 0.4064, 0.6672], ["O", 0.1338, 0.1367, 0.7656], ["Al", 0.6318, 0.0111, 0.4577], ["Si", 0.391, 0.9596, 0.7523], ["O", 0.2004, 0.2276, 0.2349], ["O", 0.9856, 0.4357, 0.8952], ["Si", 0.905, 0.5096, 0.5219], ["O", 0.8792, 0.4748, 0.2974], ["Al", 0.2615, 0.3747, 0.2725], ["O", 0.4171, 0.6493, 0.6451], ["N", 0.0924, 0.9717, 0.8634], ["N", 0.6292, 0.2136, 0.6438], ["Si", 0.2698, 0.5861, 0.8302], ["N", 0.8292, 0.7746, 0.4065], ["O", 0.6994, 0.8173, 0.4979], ["O", 0.8165, 0.7524, 0.3016], ["O", 0.4356, 0.0148, 0.6937], ["O", 0.238, 0.6294, 0.3356], ["Si", 0.7928, 0.8924, 0.8114], ["Al", 0.4439, 0.2013, 0.4481], ["O", 0.2846, 0.8036, 0.4219], ["O", 0.7856, 0.5365, 0.5049], ["Al", 0.5299, 0.6822, 0.5167], ["O", 0.4677, 0.9893, 0.5926], ["Si", 0.0627, 0.3548, 0.8732], ["O", 0.3249, 0.0409, 0.7778], ["N", 0.5878, 0.6977, 0.3551], ["O", 0.8799, 0.2607, 0.4623], ["N", 0.6342, 0.4202, 0.588], ["O", 0.6942, 0.895, 0.7594], ["Si", 0.8382, 0.9017, 0.277], ["Al", 0.3284, 0.8041, 0.3592], ["Al", 0.1168, 0.3868, 0.7597], ["Al", 0.6709, 0.5556, 0.6415], ["O", 0.8446, 0.785, 0.8123], ["O", 0.075, 0.4254, 0.3986], ["N", 0.6904, 0.7322, 0.6466], ["O", 0.2831, 0.4775, 0.788], ["O", 0.1458, 0.1201, 0.5697], ["Si", 0.1634, 0.46, 0.3479], ["Si", 0.5666, 0.7733, 0.6366], ["Al", 0.1316, 0.6732, 0.7342], ["O", 0.5199, 0.9799, 0.7846], ["O", 0.2657, 0.7771, 0.2435], ["Al", 0.6141, 0.1722, 0.2684], ["O", 0.9156, 0.0413, 0.8132], ["O", 0.4683, 0.0318, 0.249], ["O", 0.7666, 0.8655, 0.2213], ["O", 0.9931, 0.6228, 0.5635], ["O", 0.5709, 0.8041, 0.5752], ["Si", 0.1385, 0.0673, 0.4496], ["O", 0.1643, 0.096, 0.6671], ["H", 0.7944, 0.1592, 0.2263], ["H", 0.672, 0.8364, 0.2217], ["H", 0.0423, 0.5902, 0.2068], ["H", 0.8233, 0.69, 0.2787], ["H", 0.0042, 0.8857, 0.8542], ["H", 0.1063, 0.9745, 0.9018], ["H", 0.1686, 0.9628, 0.8474], ["H", 0.5479, 0.6165, 0.8597]]}, "structure_after_r2scan": {"lattice_angstrom": [[11.46, 0.0, 0.0], [-5.73, 9.924, 0.0], [0.0, 0.0, 26.306]], "sites_fractional": [["Mo", 0.2324, 0.6473, 0.0592], ["Se", 0.8986, 0.3118, 0.9968], ["Se", 0.8981, 0.3141, 0.1226], ["Mo", 0.3988, 0.9801, 0.059], ["Se", 0.0655, 0.6469, 0.9954], ["Se", 0.0647, 0.6493, 0.1207], ["Mo", 0.232, 0.1474, 0.0602], ["Se", 0.8976, 0.8141, 0.9953], ["Se", 0.8996, 0.8136, 0.1219], ["Mo", 0.3989, 0.4802, 0.0599], ["Se", 0.066, 0.1467, 0.9971], ["Se", 0.0632, 0.1449, 0.1232], ["Mo", 0.5653, 0.8142, 0.0589], ["Se", 0.2322, 0.4793, 0.997], ["Se", 0.2325, 0.4809, 0.1232], ["Mo", 0.5652, 0.3145, 0.0592], ["Se", 0.2333, 0.9827, 0.9958], ["Se", 0.232, 0.9794, 0.1224], ["Mo", 0.7319, 0.647, 0.0588], ["Se", 0.3977, 0.3139, 0.9963], ["Se", 0.3991, 0.3139, 0.1233], ["Mo", 0.8977, 0.9798, 0.0593], ["Se", 0.5642, 0.6464, 0.9958], ["Se", 0.5663, 0.6481, 0.1225], ["Mo", 0.7311, 0.1475, 0.0593], ["Se", 0.3984, 0.8133, 0.9955], ["Se", 0.3992, 0.8141, 0.1224], ["Mo", 0.8979, 0.4797, 0.0587], ["Se", 0.5652, 0.1477, 0.9958], ["Se", 0.5645, 0.1475, 0.1225], ["Mo", 0.0656, 0.8153, 0.0581], ["Se", 0.7315, 0.48, 0.9954], ["Se", 0.7323, 0.4809, 0.1224], ["Mo", 0.0655, 0.3132, 0.0601], ["Se", 0.7319, 0.9813, 0.9956], ["Se", 0.7312, 0.9818, 0.122], ["O", 0.5452, 0.3181, 0.4924], ["O", 0.9679, 0.21, 0.5477], ["O", 0.863, 0.0021, 0.6888], ["O", 0.2025, 0.4859, 0.8783], ["O", 0.3436, 0.5662, 0.2626], ["Al", 0.3008, 0.6116, 0.5907], ["O", 0.2513, 0.2421, 0.84], ["Al", 0.3661, 0.4109, 0.8205], ["O", 0.2711, 0.8048, 0.7477], ["O", 0.9705, 0.6941, 0.7465], ["Si", 0.6343, 0.879, 0.3591], ["Si", 0.9882, 0.0753, 0.5452], ["Si", 0.2094, 0.0872, 0.6136], ["O", 0.8071, 0.5481, 0.6525], ["O", 0.5568, 0.5562, 0.5176], ["O", 0.1556, 0.2047, 0.4145], ["Al", 0.9412, 0.3835, 0.268], ["O", 0.9855, 0.5302, 0.4728], ["Al", 0.772, 0.3848, 0.6144], ["O", 0.1211, 0.6139, 0.8158], ["O", 0.6897, 0.5692, 0.747], ["O", 0.4929, 0.872, 0.3467], ["O", 0.3491, 0.5957, 0.5322], ["O", 0.7171, 0.0792, 0.5184], ["O", 0.9434, 0.8376, 0.6566], ["O", 0.0348, 0.2204, 0.8888], ["O", 0.7488, 0.9476, 0.3115], ["O", 0.0825, 0.6915, 0.6677], ["O", 0.1075, 0.9516, 0.4117], ["Si", 0.8355, 0.8784, 0.6399], ["O", 0.0703, 0.5268, 0.2273], ["Al", 0.5346, 0.861, 0.8098], ["Si", 0.3109, 0.9402, 0.2658], ["O", 0.6517, 0.8558, 0.8507], ["O", 0.4853, 0.0633, 0.4479], ["O", 0.8294, 0.3987, 0.393], ["Al", 0.729, 0.2454, 0.7051], ["N", 0.6023, 0.9391, 0.6629], ["N", 0.6922, 0.5191, 0.3533], ["Al", 0.4434, 0.5794, 0.3196], ["Al", 0.0638, 0.1302, 0.8385], ["O", 0.8697, 0.3514, 0.6631], ["Si", 0.1594, 0.1069, 0.266], ["N", 0.8365, 0.3605, 0.5523], ["Si", 0.7172, 0.6777, 0.364], ["N", 0.0896, 0.3811, 0.2961], ["O", 0.098, 0.5134, 0.7216], ["O", 0.2214, 0.0131, 0.2489], ["O", 0.9677, 0.6581, 0.3689], ["N", 0.7822, 0.2342, 0.2477], ["N", 0.9839, 0.3537, 0.8111], ["Si", 0.526, 0.0391, 0.6481], ["Si", 0.5192, 0.2951, 0.6281], ["O", 0.2602, 0.7492, 0.5883], ["Si", 0.2756, 0.2765, 0.3735], ["O", 0.5312, 0.3984, 0.6755], ["N", 0.4262, 0.2858, 0.3879], ["Al", 0.0948, 0.6424, 0.6079], ["Al", 0.2821, 0.1758, 0.7815], ["Al", 0.8097, 0.9019, 0.4481], ["Si", 0.3693, 0.9008, 0.4652], ["O", 0.283, 0.9153, 0.3255], ["N", 0.4423, 0.4232, 0.3007], ["O", 0.3883, 0.7213, 0.8305], ["O", 0.3687, 0.1976, 0.6109], ["Al", 0.0441, 0.1208, 0.7057], ["Al", 0.9844, 0.7933, 0.4016], ["Si", 0.3031, 0.9038, 0.5732], ["Si", 0.9615, 0.4857, 0.8338], ["Si", 0.7228, 0.0125, 0.7115], ["O", 0.2723, 0.1231, 0.4761], ["O", 0.9949, 0.0087, 0.2698], ["O", 0.4816, 0.8601, 0.481], ["Si", 0.5362, 0.3712, 0.3387], ["N", 0.7118, 0.9676, 0.412], ["Si", 0.8543, 0.2381, 0.5232], ["Al", 0.5821, 0.3994, 0.7415], ["Si", 0.6155, 0.4569, 0.5231], ["N", 0.858, 0.9638, 0.5847], ["O", 0.8581, 0.537, 0.8263], ["Al", 0.9353, 0.6952, 0.6808], ["Si", 0.9448, 0.4109, 0.4315], ["O", 0.4211, 0.3397, 0.7705], ["N", 0.297, 0.4382, 0.3588], ["Si", 0.8421, 0.5119, 0.352], ["Al", 0.2268, 0.6295, 0.2625], ["O", 0.1294, 0.5051, 0.6138], ["O", 0.2083, 0.1879, 0.3204], ["N", 0.9784, 0.0181, 0.4841], ["Al", 0.7098, 0.9312, 0.5481], ["O", 0.2853, 0.9061, 0.5133], ["O", 0.494, 0.524, 0.8568], ["O", 0.2035, 0.9441, 0.6019], ["O", 0.0626, 0.2858, 0.702], ["O", 0.5828, 0.2815, 0.307], ["Al", 0.8268, 0.6433, 0.7868], ["O", 0.6617, 0.3063, 0.7474], ["Al", 0.0414, 0.4087, 0.6666], ["O", 0.1139, 0.1351, 0.7663], ["Al", 0.6213, 0.0126, 0.4569], ["Si", 0.3756, 0.962, 0.7521], ["O", 0.2008, 0.2374, 0.2301], ["O", 0.9631, 0.4369, 0.8935], ["Si", 0.894, 0.515, 0.5223], ["O", 0.8802, 0.479, 0.2977], ["Al", 0.2468, 0.3711, 0.2736], ["O", 0.4043, 0.6523, 0.6448], ["N", 0.0744, 0.9738, 0.8656], ["N", 0.616, 0.2171, 0.6433], ["Si", 0.2499, 0.5873, 0.8296], ["N", 0.8218, 0.7757, 0.409], ["O", 0.6869, 0.8226, 0.4976], ["O", 0.8228, 0.7652, 0.3039], ["O", 0.422, 0.0176, 0.6936], ["O", 0.231, 0.6351, 0.334], ["Si", 0.775, 0.8926, 0.812], ["Al", 0.4339, 0.2025, 0.45], ["O", 0.2732, 0.8091, 0.4211], ["O", 0.7738, 0.5398, 0.5046], ["Al", 0.5187, 0.6852, 0.5177], ["O", 0.4563, 0.9923, 0.5928], ["Si", 0.042, 0.3566, 0.8731], ["O", 0.3102, 0.0446, 0.7774], ["N", 0.5897, 0.7076, 0.3525], ["O", 0.8803, 0.2701, 0.4625], ["N", 0.6221, 0.4248, 0.5884], ["O", 0.6793, 0.8969, 0.7596], ["Si", 0.8373, 0.9083, 0.2765], ["Al", 0.3217, 0.8106, 0.359], ["Al", 0.0995, 0.387, 0.759], ["Al", 0.6578, 0.558, 0.6434], ["O", 0.828, 0.7863, 0.8116], ["O", 0.0791, 0.4421, 0.4014], ["N", 0.6777, 0.735, 0.647], ["O", 0.2645, 0.4779, 0.7883], ["O", 0.1339, 0.122, 0.5698], ["Si", 0.1608, 0.4666, 0.3495], ["Si", 0.5541, 0.7764, 0.6369], ["Al", 0.1157, 0.674, 0.7353], ["O", 0.5036, 0.9809, 0.7848], ["O", 0.2642, 0.7902, 0.2418], ["Al", 0.6125, 0.1816, 0.2677], ["O", 0.8966, 0.0417, 0.8162], ["O", 0.4666, 0.0418, 0.2489], ["O", 0.7726, 0.8624, 0.22], ["O", 0.9805, 0.6278, 0.5643], ["O", 0.5591, 0.8077, 0.5752], ["Si", 0.1278, 0.073, 0.4497], ["O", 0.152, 0.0994, 0.6673], ["H", 0.7896, 0.1605, 0.229], ["H", 0.6763, 0.8227, 0.2178], ["H", 0.0466, 0.5816, 0.2065], ["H", 0.8653, 0.7215, 0.2867], ["H", 0.9881, 0.8875, 0.8549], ["H", 0.0825, 0.9753, 0.9042], ["H", 0.1536, 0.9664, 0.8518], ["H", 0.5256, 0.6183, 0.8617]]}, "definitions": "The barrier for holes is the channel's valence edge less the insulator's, and that for electrons is the insulator's conduction edge less the channel's. By our own rule, the glass's valence edge passes over one filled level for every 20 anions, which in oxides usually puts it 0.2 to 0.7 eV under the highest, and with nitrogen can put it further. Its conduction edge passes over up to as many empty levels that are spread over fewer than ten atoms.", "run_times": ["r²SCAN and HSE06 on the channel in our DFT code, 2 runs (3 to 12 atoms): 10 to 58 s each on 16 vCPUs (AMD EPYC).", "melt, quench and vibrations of the glass with PET-MAD, 6 runs (124 atoms): 2,225 to 3,241 s each on 4 vCPUs (AMD EPYC).", "r²SCAN relaxation of the glass in our DFT code, 6 runs (124 atoms): 115 to 308 s each on 16 vCPUs (AMD EPYC, Intel Xeon).", "levels of the glass in our DFT code, once with HSE06 and twice with dielectric-dependent PBE0, 6 runs (124 atoms): 202 to 381 s each on 16 vCPUs (AMD EPYC, Intel Xeon).", "melt and quench of the film with PET-MAD, 16 runs (157 atoms): 2,456 to 3,215 s each on 4 vCPUs (AMD EPYC).", "relaxation of the sheet on the film with PET-MAD and D3, 16 runs (193 atoms): 375 to 791 s each on 4 vCPUs (AMD EPYC).", "r²SCAN+rVV10 relaxation of the stack in our DFT code, 16 runs (193 atoms): 83 to 189 s each on 16 vCPUs (AMD EPYC, Intel Xeon)."]}